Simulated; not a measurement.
{"formula": "Sc2Sb", "space_group": "P4/nmm", "property": "electric field gradients and quadrupole couplings", "method": {"name": "r²SCAN", "program": "dft", "known_error": "In our tests on 74 crystals, none a known magnet or with a U, 83 quadrupole couplings lay typically 10% from the measured ones, but small ones can be far off, and in four salts with nearly degenerate d orbitals Fe's Mössbauer splittings were mostly 1.6 to 3 times too large."}, "notes": ["The gradients are for atoms at rest. Vzz is the tensor's principal value of largest size. A coupling is the size of eQVzz/h, for the isotope's tabulated quadrupole moment Q (Stone, IAEA, INDC(NDS)-0833, 2021). A site's number counts its element's sites in the structure's order.", "Spin–orbit coupling is left out, which can move the gradients at and beside Sb. In our tests it moved some heavy elements' by next to nothing, and Bi's in Bi₂Se₃ by over half.", "The gradients are those of the magnetic state, whose order, uneven filling of the orbitals or slight distortion can give a site a gradient or an asymmetry that the structure's symmetry forbids. Where it makes a site's atoms differ, the largest is given. An NQR line leaves out the hyperfine field of that order, which would split it.", "The remaining notes are on the crystal's structure and ground state.", "r²SCAN can give a metal moments that are too large, or that the real one lacks, and can choose the wrong order."], "caution": "Some of these results are doubtful; see the notes after them.", "values": {"sites": {"Sc1": {"Vzz_1e21_V_per_m2": -0.17, "asymmetry": 0.0, "isotope": "45Sc", "quadrupole_coupling_size_MHz": 0.926, "highest_NQR_line_MHz": 0.198}, "Sc2": {"Vzz_1e21_V_per_m2": -3.35, "asymmetry": 0.0, "isotope": "45Sc", "quadrupole_coupling_size_MHz": 17.8, "highest_NQR_line_MHz": 3.81}, "Sb": {"Vzz_1e21_V_per_m2": -0.37, "asymmetry": 0.0, "Vzz_axis": "along c (towards a neighbouring Sc)", "isotope": "121Sb", "quadrupole_coupling_size_MHz": 4.81, "highest_NQR_line_MHz": 1.44}}}, "structure": {"origin_choice": 2, "cell": {"a": 4.219, "c": 7.834}, "sites": [["Sc", "2a", 0.75, 0.25, 0], ["Sc", "2c", 0.25, 0.25, 0.3447], ["Sb", "2c", 0.25, 0.25, 0.72]], "relaxed_in": "r²SCAN", "starting_structure": "a measured one from the Crystallography Open Database"}, "ground_state": {"method": "r²SCAN", "program": "dft", "energy_above_hull_meV_per_atom": 0, "magnetic_order": "ferromagnetic", "kind_of_order_is_decided_in_this_method": false}, "notes_on_the_results": {"notes": ["By Löwdin's projections, Sb's p orbital along the axis of Vzz holds 1.38 electrons, and the two across it 1.37 each on average. These counts move charge from anions to cations, so they compare only between sites with like neighbours, and to about 0.03 electron. So small an imbalance says little about the gradient.", "At Sc1 and Sc2, a coarser mesh of k-points may change the gradient by up to a quarter, or by 0.04 × 10²¹ V/m² where it is small.", "The remaining notes are on the crystal's structure and ground state.", "The magnetic order is undecided, since the lowest states are too close to rank with confidence."]}, "run_times": {"this_property": ["r²SCAN single point with electric field gradients, 2 runs (6 atoms, spin-polarised): 15 s (1,296 k-points) and 20 s (2,744 k-points) on 16 vCPUs (AMD EPYC).", "r²SCAN single point (6 atoms, 648 k-points, spin-polarised): 54 s on 4 vCPUs (Intel Xeon).", "Together these used 13 vCPU-minutes."]}}